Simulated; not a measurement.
{"formula": "Ca2YAu", "space_group": "P4mm", "property": "Bader charges", "method": {"name": "r²SCAN, with Bader's analysis of the density", "program": "our DFT code", "known_error": "In our tests on over 100 crystals, our DFT code's and VASP's mean charges of an element differed by 0.01 e in the median, and by about 0.3 e at most, in perchlorates, where our DFT code's match a calculation with all the electrons."}, "notes": ["Sites are numbered by element in the order of the structure's list, and are given only where an element's atoms differ by 0.05 e or more.", "A Bader charge is not an oxidation state: in a salt it's usually smaller, and in an alloy it also counts how the atoms share the space.", "Our own script averages the atoms' charges, and gives any maximum of the density on a bond between two like atoms of a non-metal or metalloid to those atoms.", "Electrons between the atoms, as in an electride, count as an atom's unless the density has a maximum there.", "The values leave out spin–orbit coupling."], "caution": "The crystal's structure or ground state is in some doubt; see the notes after the results.", "values": {"mean_charges_e": {"Ca": 1.02, "Y": 0.21, "Au": -2.25}, "charges_of_unlike_sites_e": {"Ca1": 1.14, "Ca2": 0.9}, "mean_basin_volumes_Å3": {"Ca": 22.7, "Y": 41.1, "Au": 41.2}}, "structure": {"cell": {"a": 3.668, "c": 9.498}, "sites": [["Ca", "1a", 0, 0, 0], ["Ca", "1b", 0.5, 0.5, 0.3337], ["Y", "1a", 0, 0, 0.6402], ["Au", "1b", 0.5, 0.5, 0.7969]], "relaxed_in": "r²SCAN", "starting_structure": "a calculated one from the Alexandria database"}, "ground_state": {"method": "r²SCAN", "program": "our DFT code", "energy_above_hull_meV_per_atom": 86, "magnetic_order": "ferromagnetic", "kind_of_order_is_decided_in_this_method": false}, "notes_on_the_results": {"notes": ["The remaining notes are on the crystal's structure and ground state.", "The magnetic order is undecided, since no order with opposed spins was tried. DFT often gives a metal weak moments that the real one lacks, so this one's may not be real."]}, "run_times": {"this_property": ["Our DFT code, r²SCAN single point with Bader charges (4 atoms, 1,620 k-points, spin-polarised): 5.4 min on 4 vCPUs (Intel Xeon)."]}}